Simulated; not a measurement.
{"formula": "BaZnIn2Sn", "space_group": "I4mm", "property": "phonon-limited electrical resistivity", "method": {"name": "Harmonic phonons and their coupling to the electrons by linear response in r²SCAN, without spin–orbit coupling, and then the Boltzmann equation, whose result our own script scales to the converged plasma energy", "program": "dft", "known_error": "In our tests it gave 0.35 to 1.6 times the measured resistivities of 37 compounds, and typically 0.85 times."}, "notes": ["The mesh of phonons stands for a supercell 12 Å wide. The electrons' smearing of 0.4 eV, with which the phonons were calculated, can hide a weak charge-density wave. For the sums over the Fermi surface, the phonons and their coupling were interpolated onto a much denser mesh.", "The resistivity that is given without an axis is the inverse of the conductivity's mean over directions, the mean free path is a mean too, and the plasma energy a root mean square.", "In our tests on 20 superconductors, λ in r²SCAN was typically 1.5 times the value inferred from experiment."], "caution": "Some of these results are doubtful; see the notes after them.", "values": {"resistivity_300K_microohm_cm": 32, "resistivity_by_axis_300K_microohm_cm": {"a": 26, "c": 61}, "resistivity_rise_300K_percent_per_K": 0.34, "resistivity_77K_microohm_cm": 6.9, "resistivity_of_8nm_wire_along_best_of_three_axes_300K_microohm_cm": 63, "current_weighted_mean_free_path_300K_nm": 11, "drude_lifetime_300K_fs": 13, "electronic_thermal_conductivity_by_wiedemann_franz_300K_W_per_m_K": 23, "plasma_energy_eV": 3.4, "plasma_energy_by_axis_eV": {"a": 3.8, "c": 2.4}, "root_mean_square_fermi_speed_1e6_m_per_s": 0.76, "states_of_both_spins_at_fermi_level_per_eV_per_atom": 0.21, "electron_phonon_coupling_lambda": 0.3, "transport_electron_phonon_coupling": 0.31, "phonon_energy_below_which_half_of_the_transport_coupling_lies_meV": 8.7, "phonon_energy_below_which_half_of_the_resistivity_at_77K_lies_meV": 7.6}, "structure": {"cell": {"a": 4.89, "c": 11.639}, "sites": [["Ba", "2a", 0, 0, 0], ["Zn", "2a", 0, 0, 0.3719], ["In", "4b", 0, 0.5, 0.2579], ["Sn", "2a", 0, 0, 0.6034]], "relaxed_in": "r²SCAN", "starting_structure": "a guess, made by putting other elements into another crystal's structure, and relaxing or resizing it with learned potentials"}, "ground_state": {"method": "r²SCAN", "program": "dft", "energy_above_hull_meV_per_atom": 7, "magnetic_order": "none"}, "notes_on_the_results": {"notes": ["In μΩ cm, the resistivity is 1207 times the transport coupling, λ_tr, over the square of the plasma energy in eV, times 0.99 for how fully 300 K excites the phonons, and times 1.00 for the rest: the current favours the states that scatter least, and the bands change within kT of the Fermi level. The rise with temperature and the value at 77 K are by Ziman's formula, which at 77 K lay 10 to 80% above the full Boltzmann equation in our tests.", "The wire is a square one along a, the best of three directions at right angles, whose walls scatter every electron diffusely. Wires in other directions may differ: in our two tests on cubic metals, they gave up to 7% more in NiAl, and about twice as much in ReO₃.", "The mean free path isn't scaled to the converged plasma energy, and its convergence with the mesh for the Fermi surface wasn't checked. With an eighth of the points on the mesh for the Fermi surface, the resistivity comes out within 1%, and the wire's differs by under 1%. The full mesh's density of states is within 3% of the converged one. The phonons' own mesh wasn't refined. The phonons were calculated directly at none of the wavevectors that would double the primitive cell, so an instability there could be missed."]}, "run_times": {"this_property": ["r²SCAN single point, 2 runs (5 atoms): 8 s (75 k-points) and 21 s (600 k-points) on 4 vCPUs (Intel Xeon).", "r²SCAN relaxation (5 atoms, 256 k-points, 2 steps): 14 s on 4 vCPUs (Intel Xeon).", "r²SCAN DFPT electron–phonon coupling with its ground state, Boltzmann resistivity and Eliashberg equations (5 atoms, 243 k-points, 9-point q-mesh, 9,000-point fine k- and q-mesh): 41 min on 16 vCPUs (Intel Xeon).", "Together these used 11 vCPU-hours."]}}